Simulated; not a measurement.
{"material": "amorphous As₂₀Se₈₀", "family": "selector and phase-change alloys", "design": {"base": "Se", "second": "As", "second_percent": 20, "third": null, "third_percent": 0, "fourth": null, "fourth_percent": 0}, "nominal_atomic_percent": {"As": 20.0, "Se": 80.0}, "method": "One cell of this glass, which learned potentials quenched from the melt and DFT then relaxed. One cell's values scatter about the glass's. The melts were cooled under a load, which was chosen to bring six trial glasses near their measured densities. So fast a quench leaves more disorder than a real glass has, and the composition may really crystallise or unmix. VASP then calculated the cells in r²SCAN+rVV10 at one k-point, without spin. A cell counts as relaxed if no force is over 0.15 eV/Å. A learned potential proposes how the ions follow a strain or a field, and directions in which it slides are pinned. That can leave one cell's modulus a fifth too high. The moduli are Voigt's averages, an upper bound. Neighbours are counted within 0.4 Å of the sum of their covalent radii but not across four-membered rings, and their means are over the atoms. The mean bond length averages each kind of bond's median. The formation energy is from the elements' crystals and molecules, whose runs had their own cutoff and k-meshes, with no correction. The electrons' responses are plain r²SCAN's. The spectrum is of independent electrons on a finer mesh, with the empty bands raised by HSE06's shift. Tauc's line is fitted where α is 100,000 to 400,000 per cm. The index is at 1550 nm, from that spectrum alone. The index leaves out the defects' absorption, below the Tauc gap or under 0.25 eV in r²SCAN. A nearly gapless cell's index can be a fifth from the others'.", "check_against_measurements": {"summary": "Against measurements on chalcogenide films and glasses, this method's mean error, and its root-mean-square error in a change, were: density 3% low and 4% (32 cases, and 1 with no value); Young's modulus 14% low and 20% (32 cases); index 7% high and 11% (18 cases); dielectric constant κ 4% high and 24% (8 cases, and 2 with no value); Tauc gap 22% low and 29% (27 cases). Over amorphous materials of all sorts, they were 1% high and 2% for 50 bond lengths, and 1% high and 13% for 53 coordination numbers. Between like materials the Tauc gap did no better than predicting no change. There were too few cases to judge dielectric constant κ. No formation energy or thermal conductivity was compared.", "properties": {"density": {"bar": "met", "least_change_taken_as_resolved": "10%"}, "Young's modulus": {"bar": "missed, with an error in a change of 20%, against a bar of 13% and 44% for predicting no change", "least_change_taken_as_resolved": "22%"}, "refractive index": {"bar": "missed, with an error in a change of 11%, against a bar of 3.5% and 22% for predicting no change", "least_change_taken_as_resolved": "13%"}, "mean bond length": {"bar": "missed, with an error in a change of 2.7% among films, against a bar of 2% and 22% for predicting no change", "least_change_taken_as_resolved": "4%"}, "mean coordination number": {"bar": "missed, with an error in a change of 13% (15% among films), against a bar of 10% and 69% for predicting no change", "least_change_taken_as_resolved": "17%"}}, "failed": {"Tauc gap, between like materials": "an error in a change of 29%, against a bar of 9% and 24% for predicting no change"}}, "atoms_in_the_cell": {"As": 20, "Se": 80}, "density_g_per_cm3": 4.258, "youngs_modulus_gpa": 12.219, "mean_coordination": 2.18, "mean_bond_length_angstrom": 2.396, "formation_energy_ev_per_atom": 0.031, "static_dielectric_constant": 9.715, "refractive_index": 2.74, "tauc_gap_ev": 1.454, "bulk_modulus_gpa": 10.334, "shear_modulus_gpa": 4.689, "electronic_dielectric_constant": 7.365, "hse06_gap_between_levels_at_gamma_ev": 1.745, "failures": [], "structure_from_the_learned_potential": {"cubic_cell_side_angstrom": 14.452, "positions_angstrom": {"As": [[8.81, 2.498, 3.168], [3.551, 3.611, 11.429], [11.864, 2.521, 4.542], [14.413, 1.895, 1.715], [8.621, 11.134, 5.005], [1.646, 8.695, 13.662], [10.143, 6.138, 3.69], [2.581, 11.363, 11.27], [8.447, 4.979, 7.895], [12.355, 1.028, 8.869], [7.476, 7.9, 6.027], [0.334, 3.9, 9.458], [0.317, 8.79, 7.133], [5.931, 12.077, 3.425], [13.395, 12.262, 7.076], [11.57, 7.152, 7.305], [6.64, 12.911, 10.507], [3.211, 5.034, 5.109], [0.074, 2.374, 12.727], [2.554, 5.634, 1.846]], "Se": [[10.147, 2.06, 8.628], [1.114, 10.79, 0.368], [13.53, 11.576, 9.403], [2.38, 7.617, 7.639], [12.537, 10.526, 4.13], [11.728, 11.295, 14.185], [13.552, 5.628, 2.676], [6.586, 0.754, 1.432], [10.926, 5.012, 8.16], [10.264, 9.632, 9.538], [7.218, 10.267, 6.769], [4.116, 8.511, 4.392], [1.978, 11.939, 7.717], [8.002, 7.323, 8.296], [1.607, 5.726, 12.452], [4.017, 6.567, 14.386], [5.428, 7.831, 1.346], [8.918, 1.151, 1.178], [14.13, 8.956, 12.349], [8.022, 13.053, 12.549], [3.874, 9.132, 6.666], [13.089, 3.519, 11.183], [5.378, 2.202, 10.676], [3.318, 9.201, 11.932], [4.367, 0.016, 5.302], [6.496, 9.858, 12.572], [4.236, 12.405, 12.707], [6.504, 6.396, 2.835], [13.802, 2.552, 7.68], [10.07, 11.108, 1.406], [5.198, 3.408, 4.046], [5.693, 1.916, 5.806], [12.06, 14.257, 11.999], [9.177, 0.538, 10.101], [2.05, 2.292, 10.109], [8.619, 10.8, 12.938], [3.802, 11.46, 9.151], [9.902, 1.162, 4.865], [4.821, 4.703, 8.138], [12.773, 2.372, 14.404], [1.435, 4.086, 3.991], [11.366, 11.599, 10.283], [1.63, 14.258, 7.783], [6.444, 2.244, 12.775], [3.839, 5.59, 10.052], [2.951, 3.732, 7.057], [7.975, 4.816, 5.601], [3.881, 3.733, 1.045], [9.615, 8.273, 4.915], [8.609, 6.089, 1.791], [7.016, 4.481, 12.943], [14.352, 0.126, 11.76], [14.192, 7.748, 5.002], [11.192, 12.213, 3.14], [11.832, 10.551, 6.36], [2.082, 0.434, 5.564], [3.78, 2.004, 2.651], [7.499, 13.316, 4.736], [6.284, 12.929, 1.172], [11.753, 14.014, 7.045], [10.499, 5.555, 13.155], [2.141, 9.088, 3.296], [8.377, 13.13, 8.826], [11.212, 7.997, 10.86], [7.436, 10.213, 3.113], [10.908, 3.545, 2.564], [3.447, 0.124, 13.097], [10.075, 7.842, 12.975], [11.734, 7.061, 2.036], [12.861, 5.924, 5.692], [13.968, 6.571, 11.957], [13.176, 0.806, 3.45], [0.452, 5.562, 0.625], [2.802, 14.247, 0.906], [0.483, 14.09, 0.988], [2.889, 10.882, 1.862], [6.466, 10.481, 10.307], [13.599, 7.425, 8.692], [11.766, 13.681, 14.226], [8.993, 4.629, 11.651]]}}, "structure_relaxed_by_dft": {"cubic_cell_side_angstrom": 14.499, "positions_angstrom": {"As": [[8.539, 2.337, 3.088], [3.46, 3.447, 11.565], [11.699, 2.447, 4.477], [14.378, 1.884, 1.722], [8.325, 11.367, 4.967], [1.793, 8.848, 13.796], [9.703, 6.22, 3.934], [2.581, 11.6, 11.44], [8.403, 5.148, 7.836], [12.269, 1.047, 8.857], [7.268, 8.156, 6.144], [0.297, 3.84, 9.462], [0.351, 8.812, 7.214], [5.763, 12.518, 3.048], [13.351, 12.156, 7.184], [11.757, 6.893, 6.687], [6.96, 12.815, 10.635], [3.23, 5.102, 5.09], [14.472, 2.323, 12.726], [3.175, 5.517, 1.623]], "Se": [[10.045, 2.009, 8.522], [1.116, 10.874, 0.503], [13.61, 11.504, 9.523], [2.414, 7.792, 7.928], [12.563, 10.679, 4.267], [11.926, 11.145, 14.404], [13.117, 5.522, 3.033], [6.71, 0.622, 0.417], [10.902, 4.949, 7.736], [10.451, 9.494, 9.629], [7.052, 10.515, 6.873], [4.026, 8.596, 4.58], [1.989, 12.051, 7.837], [8.088, 7.49, 8.314], [1.52, 5.78, 12.772], [4.52, 6.461, 14.234], [5.451, 8.063, 1.213], [8.883, 1.37, 0.919], [14.231, 9.071, 12.621], [8.504, 12.785, 12.555], [3.804, 9.328, 6.819], [13.072, 3.517, 11.166], [5.34, 2.135, 10.844], [3.37, 9.402, 12.016], [4.205, 0.101, 5.618], [6.709, 9.788, 12.617], [4.296, 12.493, 12.899], [6.251, 6.705, 2.932], [13.779, 2.567, 7.651], [10.147, 10.881, 1.442], [5.305, 3.379, 4.338], [5.515, 1.965, 6.244], [11.958, 14.173, 12.215], [9.266, 0.432, 10.053], [1.976, 2.196, 10.121], [8.931, 10.472, 12.906], [3.79, 11.838, 9.324], [9.776, 1.019, 4.744], [4.626, 4.778, 8.289], [12.774, 2.424, 14.436], [1.581, 4.149, 3.808], [11.468, 11.466, 10.462], [1.269, 14.3, 7.878], [6.609, 3.007, 12.602], [3.759, 5.536, 10.299], [2.733, 3.945, 7.103], [7.649, 5.005, 5.629], [4.508, 3.503, 1.168], [9.278, 8.518, 4.812], [8.285, 5.967, 1.993], [7.467, 4.994, 11.686], [14.212, 0.068, 11.781], [0.17, 7.852, 4.964], [11.054, 12.145, 3.203], [11.765, 10.451, 6.469], [1.91, 0.545, 5.721], [4.025, 1.958, 2.882], [7.166, 13.528, 4.741], [6.879, 12.841, 0.945], [11.727, 13.944, 7.122], [10.663, 5.435, 13.412], [2.162, 9.252, 3.346], [8.493, 13.05, 8.764], [11.405, 7.763, 10.838], [7.031, 10.438, 3.132], [10.547, 3.642, 2.696], [3.676, 0.209, 13.373], [10.275, 7.702, 12.992], [11.616, 7.208, 2.578], [13.633, 5.725, 5.418], [14.061, 6.714, 12.016], [12.876, 0.754, 3.201], [1.058, 5.109, 0.536], [2.859, 14.381, 1.072], [0.526, 14.189, 0.898], [2.858, 11.179, 2.029], [6.636, 10.411, 10.36], [13.527, 7.129, 8.337], [11.903, 13.535, 14.474], [9.723, 4.44, 11.496]]}}, "run_times": ["melt and quench on a learned NEP in LAMMPS, and an anneal on PET-MAD-S 1.6, 6 runs (100 atoms): 1,060 to 1,112 s each on 4 vCPUs (AMD EPYC).", "r²SCAN+rVV10 relaxation in VASP, 6 runs (100 atoms): 702 to 1,807 s each on 16 vCPUs (AMD EPYC).", "r²SCAN response to a field in VASP, 4 runs (100 atoms): 1,516 to 2,771 s each on 16 vCPUs (AMD EPYC).", "r²SCAN+rVV10 force constants in VASP, 4 runs (100 atoms): 641 to 797 s each on 16 vCPUs (AMD EPYC, Intel Xeon).", "r²SCAN+rVV10 elastic constants in VASP, 6 runs (100 atoms): 670 to 1,295 s each on 16 vCPUs (AMD EPYC, Intel Xeon).", "HSE06 levels in VASP, 4 runs (100 atoms): 217 to 262 s each on 16 vCPUs (AMD EPYC).", "r²SCAN optical spectrum in VASP, 4 runs (100 atoms): 428 to 888 s each on 16 vCPUs (AMD EPYC)."]}